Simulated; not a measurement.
{"formula": "C6H11NO2", "space_group": "P2_1/c", "property": "relaxed structure and formation energy", "method": {"name": "r²SCAN+rVV10", "program": "dft", "known_error": "On molecular and organic crystals with hydrogen in our tests, none with a Hubbard U, it put 14 formation energies 0.1 eV per atom below their measured enthalpies, and made volumes 5% too small, on average. Its competing phases and elements may have used any of our builds. Put on one zero, their energies agreed within 0.13 meV per atom in nine of ten, but about one magnetic run in fifty ended in another state."}, "notes": ["The hull is built from a list of measured and predicted phases of these elements, in the same method. Most of those were relaxed by a learned potential and then loosely by DFT, which in a few left the potential's cell as it was.", "The formation energy leaves out zero-point energy, which matters with so much hydrogen, and in our tests those of compounds rich in N–H bonds lay 0.06 to 0.19 eV per atom below their measured enthalpies.", "The cohesive energy is relative to free atoms, and not to free molecules.", "An organic compound can lie far above the hull and still keep, since its bonds change only over high barriers.", "The groups are judged by their atoms' distances, and leave out bonds to metals.", "A label such as C1 counts that element's sites, in the structure's order.", "The formation energy is relative to graphite, H₂ molecules, O₂ molecules and N₂ molecules.", "In a crystal of molecules, the gap in r²SCAN+rVV10 was typically 35 to 45% narrower than by G₀W₀ in our tests."], "structure": {"cell": {"a": 8.38, "b": 5.131, "c": 14.162, "beta": 91.07}, "sites": [["C", "4e", 0.1163, 0.1931, 0.1843], ["C", "4e", 0.2362, 0.0058, 0.4901], ["C", "4e", 0.2521, 0.1326, 0.6506], ["C", "4e", 0.3224, 0.99, 0.7357], ["C", "4e", 0.3405, 0.2459, 0.4916], ["C", "4e", 0.3776, 0.2072, 0.0963], ["H", "4e", 0.0467, 0.6513, 0.4135], ["H", "4e", 0.0271, 0.1873, 0.7196], ["H", "4e", 0.1221, 0.706, 0.0926], ["H", "4e", 0.1666, 0.0585, 0.237], ["H", "4e", 0.2353, 0.6372, 0.2687], ["H", "4e", 0.2738, 0.0942, 0.9585], ["H", "4e", 0.3616, 0.1303, 0.7892], ["H", "4e", 0.3707, 0.002, 0.1156], ["H", "4e", 0.4252, 0.6268, 0.2157], ["H", "4e", 0.4463, 0.2118, 0.4494], ["H", "4e", 0.4974, 0.2239, 0.6149], ["O", "4e", 0.0442, 0.0469, 0.1102], ["O", "4e", 0.197, 0.6192, 0.9184], ["N", "4e", 0.1946, 0.5506, 0.0785]], "relaxed_in": "r²SCAN+rVV10", "before_relaxation": {"source": "a measured one from the Crystallography Open Database", "space_group": "P2_1/c", "cell": {"a": 8.639, "b": 5.2, "c": 14.336, "beta": 90.81}, "sites": [["C", "4e", 0.1196, 0.2038, 0.184], ["C", "4e", 0.2334, 0.0024, 0.4897], ["C", "4e", 0.2517, 0.1278, 0.6488], ["C", "4e", 0.3229, 0.9863, 0.7317], ["C", "4e", 0.3328, 0.2415, 0.4904], ["C", "4e", 0.3715, 0.2131, 0.0936], ["H", "4e", 0.0265, 0.6361, 0.4111], ["H", "4e", 0.0408, 0.1846, 0.7145], ["H", "4e", 0.1381, 0.6818, 0.0907], ["H", "4e", 0.1625, 0.0828, 0.2319], ["H", "4e", 0.2458, 0.6245, 0.2614], ["H", "4e", 0.2723, 0.1187, 0.964], ["H", "4e", 0.3615, 0.1107, 0.7783], ["H", "4e", 0.3646, 0.0298, 0.1098], ["H", "4e", 0.4094, 0.6205, 0.2115], ["H", "4e", 0.4258, 0.2131, 0.4525], ["H", "4e", 0.4748, 0.223, 0.6088], ["O", "4e", 0.0492, 0.0535, 0.1121], ["O", "4e", 0.1944, 0.6213, 0.9194], ["N", "4e", 0.1952, 0.5533, 0.0775]]}}, "values": {"formation_energy_eV_per_atom": -0.357, "energy_above_hull_meV_per_atom": 103, "cohesive_energy_eV_per_atom": 4.48, "band_gap_eV": 5.22, "gap_is_direct": false, "least_direct_gap_eV": 5.38, "density_g_per_cm3": 1.41, "volume_Å3_per_atom": 7.61, "magnetic_order": "none", "covalent_groups_of_non_metals_per_formula_unit": {"C6H11NO2": 1}, "dimensions_of_bonding": 0, "is_polar": false, "nearest_neighbours_Å": {"H–O": 0.99, "H–N": 1.02, "C–H": 1.09, "C–O": 1.24, "C–N": 1.34}, "neighbours": {"C1": "2 H at 1.09 and 1.10 Å (107° apart), 1 O at 1.42 Å and 1 C at 1.53 Å (O–C–C 113°)", "C2": "1 O at 1.24 Å, 1 N at 1.34 Å (O–C–N 126°) and 1 C at 1.51 Å", "C3": "1 N at 1.46 Å and 3 C (1 at 1.52, 1 at 1.53 and 1 at 1.55 Å)", "C4": "3 H at 1.09 Å and 1 C at 1.52 Å", "C5 and C6": "2 H at 1.09 Å (107 to 108° apart) and 2 C at 1.51 to 1.55 Å (C–C–C 104 to 106°)", "H1": "1 O at 0.99 Å, facing 1 O at 1.72 Å (O–H···O 161°)", "H2, H4, H5, H6, H7, H8, H9, H10 and H11": "1 C at 1.09 to 1.10 Å", "H3": "1 N at 1.02 Å, facing 1 O at 1.89 Å (N–H···O 163°)", "O1": "1 H at 0.99 Å and 1 C at 1.42 Å", "O2": "1 C at 1.24 Å", "N": "1 H at 1.02 Å and 2 C at 1.34 and 1.46 Å (C–N–C 115°)"}, "lowest_mixture_of_other_formulas": [{"formula": "NH3·H2O", "space_group": "Pbca", "share_of_atoms": 0.35, "formation_energy_eV_per_atom": -0.675}, {"formula": "CH4", "space_group": "I-43m", "share_of_atoms": 0.25, "formation_energy_eV_per_atom": -0.258, "structure_is_from": "the Materials Project"}, {"formula": "C", "share_of_atoms": 0.25}, {"formula": "H2O", "space_group": "R-3", "share_of_atoms": 0.15, "formation_energy_eV_per_atom": -1.067, "structure_is_from": "the Materials Project"}], "energy_above_that_mixture_meV_per_atom": 103}, "measured": ["Measured at 150 K: a = 8.639 Å, b = 5.200 Å, c = 14.336 Å and β = 90.81° (Donohoe et al., Organic Letters, 2009; COD 1503913). The relaxed volume is 5.5% smaller. In the measured cell, the relaxed fractional coordinates put every atom but H within 0.08 Å of its measured place, and every H within 0.22 Å. A measured place of H is often rough, above all where it was found with X-rays, which hardly see H and put it too near the atom that it is bonded to.", "Measured: volume 8.22 Å³/atom (173 K, diffraction).", "Measured: volume 8.35 Å³/atom (293 K, diffraction)."], "notes_on_the_results": {"notes": ["DFT reaches this structure both by itself and after a learned potential has taken the relaxation's first steps. No distortion of lower symmetry was looked for, except any that an order of spins or orbitals brings, so the crystal may be unstable against one.", "Its volume ends 5% smaller than in the measured structure from which it began. The calculation leaves out thermal and zero-point expansion.", "The strongest bonds, judged by their lengths, form separate C₆H₁₁O₂N groups, and the shortest contact between those is H–O at 1.72 Å. Between atoms other than H it is O–O at 2.67 Å.", "Another structure of this formula, a measured one (COD 4505016) in space group P-1, made of separate C₆H₁₁O₂N molecules whose atoms are bonded differently, lies 16 meV per atom below the crystal. That structure has a formation energy of −0.374 eV per atom and 7.5 Å³ per atom, and is listed with 40 atoms in its primitive cell. On its own mesh of k-points, that structure's gap is 5.3 eV in r²SCAN+rVV10.", "No moments survive from a start with parallel spins.", "The band gap is indirect, from Γ to a point near k = (0.48, 0.41, 0). The least direct gap lies at the zone-boundary point k = (0, 0.5, 0). Here k is in the reciprocal axes of the conventional cell."]}, "run_times": {"relaxation_and_ground_state": ["The learned potential PET-MAD, first guess at the structure, which DFT may not use (80 atoms): 51 s on 4 vCPUs (AMD EPYC).", "r²SCAN+rVV10 single point, 2 runs (80 atoms, 16 k-points, spin-polarised): 17 to 18 s each on 16 vCPUs (Intel Xeon).", "r²SCAN+rVV10 relaxation, 4 runs (80 atoms): from 16 s (12 k-points, 7 steps) to 48 s (16 k-points, 14 steps) on 16 vCPUs (Intel Xeon), summing to 1.9 min.", "r²SCAN+rVV10 single point with band energies, 3 runs (80 atoms, 18 k-points): from 17 s (bands at 15 k-points) to 49 s (bands at 55 k-points) on 16 vCPUs (Intel Xeon), summing to 89 s.", "Together these used 67 vCPU-minutes."]}}